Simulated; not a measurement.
{"formula": "BaSr2V2O8", "space_group": "R-3m", "property": "infrared spectrum", "method": {"name": "r²SCAN, from the harmonic vibrations at Γ and the Born charges", "program": "dft", "known_error": "In our tests of r²SCAN on 200 measured infrared and Raman lines of 41 crystals, half of the frequencies were within 1.6% and nine in ten within 7%, soft ones worst, but no intensity was compared with a measurement."}, "notes": ["By symmetry, the optical modes are 5A1g + 6Eg, seen in Raman spectra alone; 5A2u + 6Eu, seen in infrared spectra alone; and A1u + A2g, seen in neither.", "Only a few kinds of bond are examined in naming a mode's motion, so it may also stretch others.", "The lines are at their harmonic, transverse frequencies, and a negative one is imaginary. Stability away from Γ wasn't calculated. Intensities are areas, averaged over directions and for a mole of the formula as it's written. A relative one has the largest as 100, and is null where symmetry forbids the line. Brackets give the direction of the field that is absorbed. Only the main shares of the kinetic energy are given.", "The remaining notes are on the crystal's structure and ground state.", "In our tests on thirteen oxides of pentavalent V, the gap in r²SCAN was from 13% narrower than the measured one to 30% wider, and more often wider."], "caution": "Some of these results are doubtful; see the notes after them.", "structure": {"cell": {"a": 5.651, "c": 20.487}, "sites": [["Ba", "3a", 0, 0, 0], ["Sr", "6c", 0, 0, 0.2036], ["V", "6c", 0, 0, 0.4091], ["O", "6c", 0, 0, 0.3258], ["O", "18h", 0.164, 0.836, 0.562]], "relaxed_in": "r²SCAN", "starting_structure": "a calculated one, made by putting other elements into a structure from the Materials Project or the Crystallography Open Database and relaxing it with the learned potential PET-OMat"}, "values": {"infrared_active_lines": 11, "strongest_line_cm-1": null, "as_calculated_for_the_unstable_structure": {"strongest_line_cm-1": 809, "its_intensity_km_per_mol": 4317, "total_intensity_km_per_mol": 8660, "highest_polar_longitudinal_frequency_cm-1": 928, "lines": [{"frequency_cm-1": -96, "symmetry": "A2g", "relative_intensity": null, "raman_active": false, "kinetic_energy": "O 100%", "motion": "turns VO₄ groups"}, {"frequency_cm-1": 63, "symmetry": "Eu (⊥ c)", "relative_intensity": 0, "raman_active": false, "kinetic_energy": "Ba 55%, Sr 27%, O 18%"}, {"frequency_cm-1": 64, "symmetry": "A1u", "relative_intensity": null, "raman_active": false, "kinetic_energy": "O 100%", "motion": "turns VO₄ groups"}, {"frequency_cm-1": 100, "symmetry": "Eu (⊥ c)", "relative_intensity": 26, "raman_active": false, "kinetic_energy": "O 44%, Sr 39%"}, {"frequency_cm-1": 107, "symmetry": "Eg", "relative_intensity": null, "raman_active": true, "kinetic_energy": "Sr 75%, O 17%"}, {"frequency_cm-1": 135, "symmetry": "A1g", "relative_intensity": null, "raman_active": true, "kinetic_energy": "Sr 89%"}, {"frequency_cm-1": 137, "symmetry": "Eg", "relative_intensity": null, "raman_active": true, "kinetic_energy": "O 42%, V 35%, Sr 23%", "motion": "shifts VO₄ groups"}, {"frequency_cm-1": 160, "symmetry": "A2u (∥ c)", "relative_intensity": 0, "raman_active": false, "kinetic_energy": "Ba 70%, Sr 25%"}, {"frequency_cm-1": 186, "symmetry": "A2u (∥ c)", "relative_intensity": 13, "raman_active": false, "kinetic_energy": "Sr 43%, V 27%, O 26%"}, {"frequency_cm-1": 189, "symmetry": "Eu (⊥ c)", "relative_intensity": 3, "raman_active": false, "kinetic_energy": "O 82%", "motion": "turns VO₄ groups"}, {"frequency_cm-1": 203, "symmetry": "Eg", "relative_intensity": null, "raman_active": true, "kinetic_energy": "O 99%", "motion": "turns VO₄ groups"}, {"frequency_cm-1": 208, "symmetry": "A1g", "relative_intensity": null, "raman_active": true, "kinetic_energy": "V 51%, O 38%", "motion": "shifts VO₄ groups"}, {"frequency_cm-1": 333, "symmetry": "Eg", "relative_intensity": null, "raman_active": true, "kinetic_energy": "O 99%", "motion": "bends VO₄ groups"}, {"frequency_cm-1": 353, "symmetry": "Eu (⊥ c)", "relative_intensity": 2, "raman_active": false, "kinetic_energy": "O 73%, V 26%", "motion": "bends VO₄ groups"}, {"frequency_cm-1": 374, "symmetry": "Eu (⊥ c)", "relative_intensity": 0, "raman_active": false, "kinetic_energy": "O 96%", "motion": "bends VO₄ groups"}, {"frequency_cm-1": 381, "symmetry": "A2u (∥ c)", "relative_intensity": 7, "raman_active": false, "kinetic_energy": "O 80%, V 19%", "motion": "bends VO₄ groups"}, {"frequency_cm-1": 393, "symmetry": "Eg", "relative_intensity": null, "raman_active": true, "kinetic_energy": "O 79%, V 20%", "motion": "bends VO₄ groups"}, {"frequency_cm-1": 439, "symmetry": "A1g", "relative_intensity": null, "raman_active": true, "kinetic_energy": "O 94%", "motion": "bends VO₄ groups"}, {"frequency_cm-1": 802, "symmetry": "Eg", "relative_intensity": null, "raman_active": true, "kinetic_energy": "O 65%, V 35%", "motion": "stretches V–O antisymmetrically"}, {"frequency_cm-1": 809, "symmetry": "Eu (⊥ c)", "relative_intensity": 100, "raman_active": false, "kinetic_energy": "O 64%, V 36%", "motion": "stretches V–O antisymmetrically"}, {"frequency_cm-1": 830, "symmetry": "A2u (∥ c)", "relative_intensity": 49, "raman_active": false, "kinetic_energy": "O 69%, V 31%", "motion": "stretches V–O antisymmetrically"}, {"frequency_cm-1": 840, "symmetry": "A1g", "relative_intensity": null, "raman_active": true, "kinetic_energy": "O 72%, V 28%", "motion": "stretches V–O antisymmetrically"}, {"frequency_cm-1": 871, "symmetry": "A2u (∥ c)", "relative_intensity": 0, "raman_active": false, "kinetic_energy": "O 100%", "motion": "stretches V–O symmetrically"}, {"frequency_cm-1": 877, "symmetry": "A1g", "relative_intensity": null, "raman_active": true, "kinetic_energy": "O 92%", "motion": "stretches V–O"}]}}, "ground_state": {"method": "r²SCAN", "program": "dft", "energy_above_hull_meV_per_atom": 0, "magnetic_order": "none"}, "notes_on_the_results": {"notes": ["No line or strength counts as a value, since the structure is unstable.", "The Born charges, as means over directions and each element's atoms, are 2.73 for Ba, 2.86 for Sr, 3.37 for V and −1.90 for O. A line's dipole needn't follow from the mean Born charges, since their principal values run from −3.27 to −1.06 for O.", "An imaginary frequency means that in r²SCAN the crystal would distort along that vibration. Moving the atoms along the vibration at 96i cm⁻¹ would lower the space group to R-3."]}, "run_times": {"this_property": ["r²SCAN DFPT Γ-point phonons, permittivity and Born charges with their ground state (13 atoms, 4×4×4 k-mesh, further k-points of its own for the field's response): 19 s on 16 vCPUs (AMD EPYC)."]}}